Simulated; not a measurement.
{"formula": "BaLa2PtO5", "space_group": "P4/mbm", "property": "point defect", "of": {"defect": "N on O's site", "site": ["O", "8k", 0.3586, 0.8586, 0.2464]}, "method": {"name": "DD-RSH-CAM supercell at one k-point, with the atoms held where r²SCAN left them after a search in PBEsol, and corrected for its size", "program": "VASP 6.6.1, with our DFT code for the band gap and the permittivities, and pydefect 0.10.1 for the correction", "known_error": "Four deep acceptors' levels were 0.4 to 1.2 eV deeper than measured."}, "notes": ["Each charge's spin was chosen at a k-point that splits degenerate levels, and in PBEsol unless another came close there, so a higher one may be the true one. Only the nearest neighbours are listed, so longer bonds may be left out.", "The remaining notes are on the crystal's structure and ground state.", "In our tests on compounds of Rh, Ir, Pd, Pt or Au with oxygen or a halogen, the gap in r²SCAN was typically 30 to 50% narrower than HSE06's, which may itself be too wide.", "With spin–orbit coupling a gap in r²SCAN is usually too narrow, so it needn't be nearer the real one than the gap without."], "caution": "Some of these results are doubtful; see the notes after them.", "structure": {"cell": {"a": 6.908, "c": 5.945}, "sites": [["Ba", "2a", 0, 0, 0], ["La", "4h", 0.1753, 0.6753, 0.5], ["Pt", "2d", 0, 0.5, 0], ["O", "2b", 0, 0, 0.5], ["O", "8k", 0.3586, 0.8586, 0.2464]], "relaxed_in": "r²SCAN", "starting_structure": "a measured one from the Crystallography Open Database"}, "values": {"host_band_gap_eV": 4.59, "stable_charges": [1, 0, -1], "transition_levels": [{"charges": "+1/0", "above_valence_band_eV": 1.63, "below_conduction_band_eV": 2.96}, {"charges": "0/-1", "above_valence_band_eV": 2.08, "below_conduction_band_eV": 2.5}]}, "ground_state": {"method": "r²SCAN", "program": "our DFT code", "energy_above_hull_meV_per_atom": 0, "magnetic_order": "none"}, "notes_on_the_results": {"notes": ["Charges from +1 to −1 were calculated, in a supercell of 72 atoms whose images lie 11.4 Å apart. There, at one mean-value k-point, away from Γ, VASP relaxed ten defect structures with PBEsol, and then, with r²SCAN, the best at each charge that the defect held. A relaxation stops, often at its first step in the second functional, once it is predicted to gain under 4 meV more in the first or 8 meV in the second, and that gain is counted. One that runs out of steps may have up to 50 meV left. The size correction (after Kumagai and Oba) uses a static permittivity of 27 to 31 by axis. Of two sites it is on the one that is lowest at a charge of −1, by 1.05 eV in PBEsol. Its other charges were started only there, and on another site its levels may differ.", "VASP then ran DD-RSH-CAM on four of the defect's structures and on the perfect cell, with the atoms held. Those are the states that were stable in r²SCAN or might become so, and the hybrid hasn't tested any other charge. The valence-band top is the perfect cell's highest level, moved by r²SCAN's step from its k-point to the true top, and the gap of 4.6 eV is DD-RSH-CAM's by our DFT code. These values leave out spin–orbit coupling, which narrows the ground state's gap by 0.14 eV. DD-RSH-CAM's share of exact exchange falls from 100% at short range to 19% at long range, which is the inverse of the crystal's electronic permittivity, and is half way between at 0.3 Å. Where a band edge is made of d levels whose shell isn't full, DD-RSH-CAM's gap can be far too wide: by 1 to 3 eV in the monoxides from MnO to NiO (Liu et al., 2020, J. Phys.: Condens. Matter 32, 015502). In our tests it is 0.7 eV too wide in TiO₂, whose shell is empty, and in LiCoO₂, whose cobalt has no moment, it is 6.5 eV where HSE06 gives 4.2.", "As the Fermi level rises through the gap, the defect's charge goes from +1 to 0, then −1. (+1/0) lies 1.63 eV above the valence-band top and 2.96 eV below the conduction-band bottom. (0/−1) lies 2.08 eV above the valence-band top and 2.50 eV below the conduction-band bottom.", "Counting from the valence-band top, the study from r²SCAN's energies, in HSE06's gap of 3.7 eV, has (+1/0) at 1.05 eV; (0/−1) at 1.42 eV. That puts (+1/0) 2.62 eV and (0/−1) 2.25 eV below HSE06's conduction-band bottom.", "At a charge of −1, it has 1 Pt at 2.00 Å and 3 La at 2.27 to 2.66 Å, where O had 1 Pt at 2.01 Å and 3 La at 2.34 to 2.67 Å. At a charge of 0, with one unpaired electron and 85% of the atoms' spin on one N and one Pt, it has 1 Pt at 1.92 Å and 3 La at 2.41 to 2.73 Å, where O had 1 Pt at 2.01 Å and 3 La at 2.34 to 2.67 Å. At a charge of +1, with two unpaired electrons and 85% of the atoms' spin on one N and one Pt, it has 1 Pt at 1.83 Å and 3 La at 2.54 to 2.82 Å, where O had 1 Pt at 2.01 Å and 3 La at 2.34 to 2.67 Å.", "Much of the conduction-band bottom lies on La, whose 4f levels r²SCAN misplaces, so the defect's levels are less sure than usual."]}, "run_times": {"this_property": ["Our DFT code, r²SCAN DFPT permittivity and Born charges with their ground state (18 atoms, 36 k-points, further k-points of its own for the field's response): 19 s on 16 vCPUs (AMD EPYC).", "Our DFT code, RPA@r²SCAN dielectric matrix at one q-point with its ground state (18 atoms, 2 k-points, 1,183 empty bands, 150 eV screening cutoff): 22 s on 16 vCPUs (AMD EPYC).", "Our DFT code, DD-RSH-CAM single point (18 atoms, 36 k-points): 52 s on 16 vCPUs (AMD EPYC).", "Our DFT code, DD-RSH-CAM's screened stand-in single point with band energies (18 atoms, 36 k-points, bands at 4 k-points): 2.1 min on 16 vCPUs (AMD EPYC).", "Our DFT code, r²SCAN single point (18 atoms, 36 k-points): 10 s on 4 vCPUs (AMD EPYC).", "Our DFT code, HSE06 single point with band energies (18 atoms, 36 k-points, bands at 4 k-points): 2.1 min on 16 vCPUs (AMD EPYC).", "Our DFT code, r²SCAN single point with band energies (18 atoms, 5×5×5 k-mesh, bands at 4 k-points): 15 s on 4 vCPUs (AMD EPYC).", "Our DFT code, r²SCAN DFPT Γ-point phonons, permittivity and Born charges with their ground state (18 atoms, 36 k-points, further k-points of its own for the field's response): 43 s on 16 vCPUs (AMD EPYC).", "pydefect, finite-size charge corrections, 17 runs: 2 to 4 s each on 4 vCPUs (AMD EPYC), summing to 45 s.", "Its runs, timed or not, include those on the perfect crystal, and the semilocal search for the defect's structures."]}}